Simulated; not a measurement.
{"series": "Crystals in Fd-3m with 2 Na and 4 X in the primitive cell: Hall coefficients", "what_changes": "the element X, and at times its site or the structure's type", "about": "These values are gathered from the members' own records, and the series may have further members that aren't given here. A pair of members is compared in the methods that have both. The methods disagree on it if two put it in opposite orders, each by more than any stated margin, and it's otherwise too close to tell if one is within that margin. Signs are counted likewise. A percentage is null where the mean size is within the margin. Agreement between methods doesn't show that they're right.", "quantities": [{"quantity": "the mean weak-field Hall coefficient at 295 K, for equal mean free paths, in 1e-10 m³/C", "methods_and_checks": ["Plane-wave PAW DFT, on perfect crystals at zero pressure, some of which may really be disordered, or stable only at another pressure or temperature. The main method is r²SCAN. Every method takes the main one's 0 K lattice. The transport is semiclassical, and the scattering isn't calculated: all states are assumed to have equal paths. The mean is a third of the Hall tensor's trace, and is negative for electrons. Our Hall coefficients missed their lab check, which was fixed beforehand for equal paths. In 15 nonmagnetic compounds at room temperature, two of them silicides and none an aluminide, the main method's differed from the measured ones by a median 59%, with one sign wrong, and 5 of 14 elements' signs were wrong too. For equal times the compounds' differed by 57%, with no sign wrong. With the phonons' own scattering they differed by 39%, with no sign wrong, in the 14 that gave a value. Most of the measurements are of films or were read off figures, and three doubtful ones were left out. Other studies of three of our worst misses, which we looked for only afterwards, differ from those used by up to tenfold and lie nearer to ours, so these figures may overstate our errors up to twofold."], "members": [{"member": "NaAg2 (Fd-3m)", "r²SCAN": -1.71, "PBEsol": -1.73, "LAK": -1.66, "HSE06": -1.76, "r²SCAN with spin–orbit coupling": -1.71}, {"member": "NaPt2 (Fd-3m)", "note": "In HSE06 the program warned of a possible lower state, with a gap or unpaired spins, though true metals can get that warning too. None was searched for.", "r²SCAN": 1.79, "PBEsol": 1.76, "LAK": 1.8, "HSE06": 1.87, "r²SCAN with spin–orbit coupling": 1.81}, {"member": "NaAu2 (Fd-3m)", "note": "In r²SCAN its bands' parts of the mean Hall coefficient for equal paths nearly cancel, so unequal scattering could change even its sign.", "r²SCAN": -1.59, "PBEsol": -1.66, "LAK": -1.56, "HSE06": -1.8, "r²SCAN with spin–orbit coupling": -1.66}], "agreement": {"margin": 0.05, "all methods": {"on_each_member's_sign": {"agree": 3, "disagree": 0}, "on_each_pair's_order": {"agree": 2, "disagree": 0, "too_close_to_tell": 1}}, "PBEsol against r²SCAN": {"on_each_member's_sign": {"agree": 3, "disagree": 0}, "on_each_pair's_order": {"agree": 3, "disagree": 0}, "mean_difference": -0.04, "mean_absolute_difference_as_percent_of_the_mean_size": 2.4, "mean_absolute_difference_in_changes_between_members_as_percent_of_their_mean_size": 1.4}, "LAK against r²SCAN": {"on_each_member's_sign": {"agree": 3, "disagree": 0}, "on_each_pair's_order": {"agree": 3, "disagree": 0}, "mean_difference": 0.03, "mean_absolute_difference_as_percent_of_the_mean_size": 1.8, "mean_absolute_difference_in_changes_between_members_as_percent_of_their_mean_size": 1.1}, "HSE06 against r²SCAN": {"on_each_member's_sign": {"agree": 3, "disagree": 0}, "on_each_pair's_order": {"agree": 2, "disagree": 0, "too_close_to_tell": 1}, "mean_difference": -0.06, "mean_absolute_difference_as_percent_of_the_mean_size": 6.7, "mean_absolute_difference_in_changes_between_members_as_percent_of_their_mean_size": 8.3}, "r²SCAN with spin–orbit coupling against r²SCAN": {"on_each_member's_sign": {"agree": 3, "disagree": 0}, "on_each_pair's_order": {"agree": 2, "disagree": 0, "too_close_to_tell": 1}, "mean_difference": -0.0167, "mean_absolute_difference_as_percent_of_the_mean_size": 1.8, "mean_absolute_difference_in_changes_between_members_as_percent_of_their_mean_size": 2.6}}}, {"quantity": "the mean weak-field Hall coefficient at 295 K, for equal relaxation times, in 1e-10 m³/C", "methods_and_checks": ["Plane-wave PAW DFT, on perfect crystals at zero pressure, some of which may really be disordered, or stable only at another pressure or temperature. The main method is r²SCAN. Every method takes the main one's 0 K lattice. The transport is semiclassical, and the scattering isn't calculated: all states are assumed to have equal times. The mean is a third of the Hall tensor's trace, and is negative for electrons. Our Hall coefficients missed their lab check, which was fixed beforehand for equal paths. In 15 nonmagnetic compounds at room temperature, two of them silicides and none an aluminide, the main method's differed from the measured ones by a median 59%, with one sign wrong, and 5 of 14 elements' signs were wrong too. For equal times the compounds' differed by 57%, with no sign wrong. With the phonons' own scattering they differed by 39%, with no sign wrong, in the 14 that gave a value. Most of the measurements are of films or were read off figures, and three doubtful ones were left out. Other studies of three of our worst misses, which we looked for only afterwards, differ from those used by up to tenfold and lie nearer to ours, so these figures may overstate our errors up to twofold."], "members": [{"member": "NaAg2 (Fd-3m)", "r²SCAN": -1.07, "PBEsol": -1.23, "LAK": -1.05, "HSE06": -1.43, "r²SCAN with spin–orbit coupling": -1.08}, {"member": "NaPt2 (Fd-3m)", "note": "In HSE06 the program warned of a possible lower state, with a gap or unpaired spins, though true metals can get that warning too. None was searched for.", "r²SCAN": 2.1, "PBEsol": 2.15, "LAK": 2.11, "HSE06": 1.86, "r²SCAN with spin–orbit coupling": 2.86}, {"member": "NaAu2 (Fd-3m)", "note": "In r²SCAN its bands' parts of the mean Hall coefficient for equal paths nearly cancel, so unequal scattering could change even its sign.", "r²SCAN": -0.707, "PBEsol": -0.856, "LAK": -0.571, "HSE06": -1.21, "r²SCAN with spin–orbit coupling": -0.573}], "agreement": {"margin": 0.05, "all methods": {"on_each_member's_sign": {"agree": 3, "disagree": 0}, "on_each_pair's_order": {"agree": 3, "disagree": 0}}, "PBEsol against r²SCAN": {"on_each_member's_sign": {"agree": 3, "disagree": 0}, "on_each_pair's_order": {"agree": 3, "disagree": 0}, "mean_difference": -0.0863, "mean_absolute_difference_as_percent_of_the_mean_size": 9.3, "mean_absolute_difference_in_changes_between_members_as_percent_of_their_mean_size": 6.6}, "LAK against r²SCAN": {"on_each_member's_sign": {"agree": 3, "disagree": 0}, "on_each_pair's_order": {"agree": 3, "disagree": 0}, "mean_difference": 0.0553, "mean_absolute_difference_as_percent_of_the_mean_size": 4.3, "mean_absolute_difference_in_changes_between_members_as_percent_of_their_mean_size": 4.0}, "HSE06 against r²SCAN": {"on_each_member's_sign": {"agree": 3, "disagree": 0}, "on_each_pair's_order": {"agree": 3, "disagree": 0}, "mean_difference": -0.368, "mean_absolute_difference_as_percent_of_the_mean_size": 28.4, "mean_absolute_difference_in_changes_between_members_as_percent_of_their_mean_size": 8.3}, "r²SCAN with spin–orbit coupling against r²SCAN": {"on_each_member's_sign": {"agree": 3, "disagree": 0}, "on_each_pair's_order": {"agree": 3, "disagree": 0}, "mean_difference": 0.295, "mean_absolute_difference_as_percent_of_the_mean_size": 23.3, "mean_absolute_difference_in_changes_between_members_as_percent_of_their_mean_size": 24.3}}}, {"quantity": "the transverse magnetoresistance at 295 K, in 10 T and for a path of 10 nm, in %", "methods_and_checks": ["Plane-wave PAW DFT, on perfect crystals at zero pressure, some of which may really be disordered, or stable only at another pressure or temperature. The main method is r²SCAN. Every method takes the main one's 0 K lattice. The transport is semiclassical, and the scattering isn't calculated: all states are assumed to have equal paths. It's a mean over three axes at right angles, and has no lab check."], "members": [{"member": "NaAg2 (Fd-3m)", "r²SCAN": 1.2, "PBEsol": 1.1, "LAK": 1.2, "HSE06": 1.1, "r²SCAN with spin–orbit coupling": 1.1}, {"member": "NaPt2 (Fd-3m)", "note": "In HSE06 the program warned of a possible lower state, with a gap or unpaired spins, though true metals can get that warning too. None was searched for.", "r²SCAN": 1.5, "PBEsol": 1.5, "LAK": 1.5, "HSE06": 1.4, "r²SCAN with spin–orbit coupling": 0.91}, {"member": "NaAu2 (Fd-3m)", "r²SCAN": 1.2, "PBEsol": 1.2, "LAK": 1.2, "HSE06": 1.2, "r²SCAN with spin–orbit coupling": 1.1}], "agreement": {"margin": 0.01, "all methods": {"on_each_member's_sign": {"agree": 3, "disagree": 0}, "on_each_pair's_order": {"agree": 0, "disagree": 2, "too_close_to_tell": 1}}, "PBEsol against r²SCAN": {"on_each_member's_sign": {"agree": 3, "disagree": 0}, "on_each_pair's_order": {"agree": 2, "disagree": 0, "too_close_to_tell": 1}, "mean_difference": -0.0333, "mean_absolute_difference_as_percent_of_the_mean_size": 2.6, "mean_absolute_difference_in_changes_between_members_as_percent_of_their_mean_size": 33.3}, "LAK against r²SCAN": {"on_each_member's_sign": {"agree": 3, "disagree": 0}, "on_each_pair's_order": {"agree": 2, "disagree": 0, "too_close_to_tell": 1}, "mean_difference": 0.0, "mean_absolute_difference_as_percent_of_the_mean_size": 0.0, "mean_absolute_difference_in_changes_between_members_as_percent_of_their_mean_size": 0.0}, "HSE06 against r²SCAN": {"on_each_member's_sign": {"agree": 3, "disagree": 0}, "on_each_pair's_order": {"agree": 2, "disagree": 0, "too_close_to_tell": 1}, "mean_difference": -0.0667, "mean_absolute_difference_as_percent_of_the_mean_size": 5.1, "mean_absolute_difference_in_changes_between_members_as_percent_of_their_mean_size": 33.3}, "r²SCAN with spin–orbit coupling against r²SCAN": {"on_each_member's_sign": {"agree": 3, "disagree": 0}, "on_each_pair's_order": {"agree": 0, "disagree": 2, "too_close_to_tell": 1}, "mean_difference": -0.263, "mean_absolute_difference_as_percent_of_the_mean_size": 20.3, "mean_absolute_difference_in_changes_between_members_as_percent_of_their_mean_size": 163.3}}}]}